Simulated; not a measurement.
{"formula": "Pt2GaAl3", "space_group": "Pmc2_1", "property": "orbital make-up of the electronic states", "method": {"name": "r²SCAN, with Löwdin's projections of the states", "program": "our DFT code", "known_error": "In our tests on 61 crystals, our DFT code and VASP agreed within 0.05 eV on a centre and 1 point on a share nine times in ten, but another choice of orbitals often changes a share by 10 to 60% of itself, and typically moves a centre by 0.1 eV, or by 0.3 for an early metal's d and 0.7 for a metal's p."}, "notes": ["Our DFT code projects the states on free atoms' orbitals, made orthogonal by Löwdin's method, and our own script averages over energy, so counts and shares are approximate.", "A shell's centre is the mean energy of the middle 80% of its filled states, over all its element's atoms, and its marks are the means around their 10% and 90% points. Its count includes its share of the bonds, so a formally empty shell has one too.", "Energies are from the Fermi level, and states are counted down to −12 eV, or −17 for Ga 4s, Ga 4p and Al 3p. A shell may have gaps between its marks, so its centre is a mean and needn't be a level. Weight in a distant band can pull a mark far out, and the centre too.", "Densities of states are of both spins, and are converged to about 5%, except beside narrow peaks and in dips. Those at the Fermi level are averaged over about 0.1 eV, so beside a steep edge they take in its tail.", "The rest of the states lies in shells that aren't named, such as most elements' outer s, or in no orbital, as between the atoms. Most metals' empty p shells aren't projected on, so their neighbours' counts and shares take in part of that weight.", "These states are calculated without spin–orbit coupling, which would split Pt 5d."], "structure": {"cell": {"a": 3.934, "b": 7.981, "c": 5.95}, "sites": [["Pt", "2a", 0, 0.0984, 0], ["Pt", "2b", 0.5, 0.3943, 0.4857], ["Ga", "2a", 0, 0.4085, 0.8024], ["Al", "2a", 0, 0.2085, 0.3967], ["Al", "2b", 0.5, 0.0859, 0.6859], ["Al", "2b", 0.5, 0.2921, 0.0861]], "relaxed_in": "r²SCAN", "starting_structure": "a calculated one from the Alexandria database"}, "values": {"filled_shells": {"Pt 5d": {"electrons_per_atom": 9.0, "centre_eV": -4.8, "lower_mark_eV": -6.6, "upper_mark_eV": -3.0}, "Ga 4s": {"electrons_per_atom": 1.1, "centre_eV": -6.95, "lower_mark_eV": -10.5, "upper_mark_eV": -1.7}, "Ga 4p": {"electrons_per_atom": 2.1, "centre_eV": -4.49, "lower_mark_eV": -9.0, "upper_mark_eV": -1.0}, "Al 3p": {"electrons_per_atom": 2.1, "centre_eV": -4.9, "lower_mark_eV": -9.2, "upper_mark_eV": -1.1}}, "states_at_the_fermi_level_per_eV_per_atom": 0.31, "mean_states_per_eV_per_atom_in_ranges_from_the_fermi_level": {"−1.5 to 0 eV": 0.24, "−0.3 to 0 eV": 0.26, "0 to 0.3 eV": 0.3, "0 to 1.5 eV": 0.3}, "shares_at_the_fermi_level_percent": {"Al 3p": 36, "Pt 5d": 22, "Ga 4p": 12, "Ga 4s": 5, "the rest": 26}, "states_at_the_fermi_level_per_eV_per_atom_of_its_element": {"Pt 5d": 0.2, "Ga 4s": 0.092, "Ga 4p": 0.21, "Al 3p": 0.22}}, "ground_state": {"method": "r²SCAN", "program": "our DFT code", "energy_above_hull_meV_per_atom": 124, "magnetic_order": "none"}, "notes_on_the_results": {"notes": ["Within 1.5 eV of the Fermi level the density of states, per eV and atom and averaged over about 0.1 eV, is highest (0.35) at the upper end of that range. Within 1.5 eV of the Fermi level it is lowest (0.21) at −0.75 eV."]}, "run_times": {"this_property": ["Our DFT code, r²SCAN single point with density of states (12 atoms, 270 k-points, 1,683-point k-mesh for the density of states): 41 s on 16 vCPUs (AMD EPYC)."]}}